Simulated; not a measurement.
{"formula": "Pd5Ga2Al", "space_group": "Pbam", "property": "optical response and colour of a metal", "method": {"name": "r²SCAN", "program": "dft", "known_error": "In our tests on 21 metals, its reflectance near 633 nm missed the measured one by 4 percentage points in the median, but by 19 to 28 in copper, TiN and AuAl₂, and in an earlier test by 38 in VN."}, "notes": ["The spectrum is that of independent particles, without local fields or spin–orbit coupling. The free electrons' damping isn't calculated, but taken as 0.1 eV. The transitions between bands are smeared by 0.1 eV, and their lifetimes, which would smooth peaks and dips, are left out.", "A reflectance is a flat surface's at normal incidence, and the colour is that of its mirror reflection in daylight. They and ε are means over polarisations. The film is free-standing and has that mean ε, and the sunlight is AM1.5G. The sphere is far smaller than the wavelength, and a value for a range is a mean over photon energy.", "The lowest plasmon is taken as the first energy at which ε₁ rises through zero with an ε₂ under 2, or under 5 if that zero is sharp. The strongest peak of energy loss can lie far higher. Over 8 eV ε₁ often grazes zero, so the plasmon can be many eV wide, and another zero could have counted. Its energy hasn't been tested against measurement."], "structure": {"cell": {"a": 5.414, "b": 10.561, "c": 4.043}, "sites": [["Pd", "2a", 0, 0, 0], ["Pd", "4g", 0.0965, 0.2687, 0], ["Pd", "4h", 0.187, 0.6047, 0.5], ["Ga", "4h", 0.1602, 0.857, 0.5], ["Al", "2c", 0, 0.5, 0]], "relaxed_in": "r²SCAN", "starting_structure": "a calculated one, made by putting other elements into a structure from the Materials Project or the Crystallography Open Database and relaxing it with the learned potential PET-OMat"}, "values": {"unscreened_plasma_energy_of_free_electrons_eV": 3.77, "least_unscreened_plasma_energy_over_polarisations_eV": 3.42, "polarisation_of_plasmon_and_onset": "along c", "lowest_plasmon_eV": 17.06, "interband_onset_eV": null, "reflectance_percent": {"450 nm": 52, "550 nm": 58, "633 nm": 62, "650 nm": 63}, "permittivity_at_633_nm": {"ε1": -7.4, "ε2": 17}, "interband_ε2": {"0.5 eV": 67, "0.75 eV": 77, "1 eV": 61, "1.25 eV": 35, "1.5 eV": 23, "2 eV": 16, "3 eV": 9.8, "5 eV": 7.1}, "plasmonic_quality_−ε1/ε2_at_633_nm": 0.44, "colour_CIELAB": {"L*": 81, "a*": 1, "b*": 6, "C*": 6}, "sunlight_absorbed_by_an_opaque_piece_percent": 35, "daylight_through_a_10_nm_film_percent": 28, "width_of_hyperbolic_range_eV": 0.0, "absorption_of_a_small_sphere_in_water_um2_per_um3": {"400 to 700 nm": 21, "700 to 1350 nm": 4.2}, "mean_interband_ε2_from_800_to_2500_nm": 53}, "ground_state": {"method": "r²SCAN", "program": "dft", "energy_above_hull_meV_per_atom": 13, "magnetic_order": "none"}, "notes_on_the_results": {"notes": ["The free electrons' plasma energy is 3.77 eV (3.4 along a, 3.9 along b and 4.0 along c). The plasmon is given for light polarised along c, where the crystal conducts best. That polarisation's ε₁ first rises through zero at 0.63 eV, but with an ε₂ of 63 that is too damped to count as a plasmon. The lowest zero that is sharp, or has little loss, is the plasmon at 17.06 eV.", "For light polarised along c, the ε₂ of the transitions between bands is already over 1 at 0.3 eV, the lowest energy that is looked at, so no onset is given. A clear window, in which it stays under 1 just above the plasmon, is looked for only where the plasmon lies under 5 eV.", "At 633 nm, depending on the polarisation, it reflects 57% along a, 67% along b and 62% along c, a contrast of 9 points by the unrounded values.", "The absorption of a small sphere of it in water has no strong, clear peak between 0.5 and 5 eV, but rises to 54 μm² per μm³ by 5 eV. The sphere's plasmon needs ε₁ near −3.5 and a small ε₂.", "From 6.25 eV to 6.97 eV, ε₁ is negative for one polarisation and positive for another, and that is the widest of several such stretches. But to count as hyperbolic it has to be larger in size than ε₂ in both, and no such range is 0.05 eV wide. Within that stretch it comes nearest at 6.64 eV, where ε is 0.31 + 5.2i along a, −0.28 + 5.5i along b and −0.05 + 5.4i along c."]}, "run_times": {"this_property": ["r²SCAN single point with independent-particle optics (16 atoms, 252 k-points, 126-point k-mesh for the optics, 243 bands, k·p interpolation between the k-points): 4.8 min on 4 vCPUs (Intel Xeon)."]}}